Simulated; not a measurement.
{"property": "adsorption energy", "adsorbate": "TiCl4", "adsorbate_name": "titanium tetrachloride", "adsorbate_formula": "Cl4Ti", "surface": "bare ZrN(100)", "series": ["Adsorption of the compounds MCl4 on bare ZrN(100), changing the central atom M", "Adsorption of TiCl4 on the bare (100) faces of cubic nitrides and carbides, changing the compound"], "definition": "The energy of the slab with one adsorbate, less those of the relaxed clean slab and the free adsorbate, so that a negative one means binding. It has no zero-point, thermal or spin–orbit term.", "method": "Plane-wave PAW DFT, with a dipole correction and Gaussian smearing of 0.2 eV, extrapolated to none. r²SCAN+rVV10 relaxed the slabs at a cutoff of 570 eV with a shifted 2×2 mesh, and their energies are single points with a Γ-centred 3×3 mesh. rev-vdW-DF2 and vdW-DF2 each relaxed the lowest structure and its references again, with no search of its own (so a looser form may be lower in it) and with the slab scaled to its own lattice, at 510 eV (570 for vdW-DF2). The free adsorbate is in a box, at Γ with 0.01 eV of smearing. The DFT code's cutoffs are the middle of a smooth edge, and its single points have its search for lower electronic states. Its runs with the adsorbate are spin-polarised, with a free moment.", "slab": "The slab was cut from the bulk crystal, with 4 atomic layers. The lowest 2 are held at the bulk's places. Its cell has 52 Zr and 52 N, and one adsorbate on one side, which is 0.73 per nm².", "search": "The learned potential PET-MAD with D3 and another learned potential proposed poses from 208 starts and 48 further moves. DFT took a few steps in 5 trials, and went on to relax 1. The search was for the whole molecule, and didn't look for its reactions, whose products may lie much lower. Starts were put in contact, so a barrier may lie between the gas and a structure here.", "known_errors": "Against 5 measured energies of small molecules on RuO₂, IrO₂ and TiN, r²SCAN+rVV10 failed our check. It missed them by 0.47 eV on average (41% of their mean), mostly binding too strongly. The other methods' errors in the energies were 31% in rev-vdW-DF2, 17% in vdW-DF2 and 36% in RPBE. None of those adsorbates had Cl or Ti. Against the RPA on its own structures, on Cu, Ru, Mo and TiN, r²SCAN+rVV10 bound molecules more strongly by 0.42 eV on average (44%, in 38 cases), and atoms and radicals by 0.45 eV (12%, in 17). rev-vdW-DF2 did so by 21% and 13%. In 70 random cases, two searches that were at least as thorough as this one differed by over 0.05 eV in five (by up to 1.2 eV, or about 50%), and in a sixth only one of them found a minimum with the molecule whole. So a lower structure is missed in a few per cent or more. In 25 cases, 1.3 to 2 times the area moved the energy by 0.02 eV on average (1%), and 0.19 at most. On ten metallic faces two more held layers moved CO's and O's energies by 0.06 eV on average (2%), and by 0.13 at most.", "adsorption_energy_eV": {"r²SCAN+rVV10": -5.93, "rev-vdW-DF2": -5.23, "vdW-DF2": -4.76}, "agreement": "The 3 functionals agree on the sign. They span 1.17 eV, or 20% of r²SCAN+rVV10's value.", "log10_of_the_desorption_rate_per_s": {"about": "Only an estimate, which takes the binding energy for the barrier. Its prefactor of 1e16 per second is assumed, and could be off by two or three powers of ten. Each 0.1 eV of error in the energy is about another, and r²SCAN+rVV10 mostly binds too strongly, so the true rate is probably higher, and may lie outside the range. A reaction may come first.", "150 °C": {"r²SCAN+rVV10": -55, "range_over_the_functionals": [-55, -41]}, "300 °C": {"r²SCAN+rVV10": -36, "range_over_the_functionals": [-36, -26]}}, "in_r²SCAN+rVV10": {"geometry": {"about": "A bond here is a distance within 0.4 Å of the sum of two covalent radii, or 0.3 Å with H.", "binding": "Its Ti is bonded to 1 N of the surface; 4 of its Cl are each bonded to 1 Zr of the surface.", "bonds_to_the_surface": {"adsorbate Ti (which had bonds to 4 Cl) to surface N (which had bonds to 5 Zr)": {"ang": [2.01], "bond_index_ICOBI": [0.7]}, "adsorbate Cl (which had bonds to 1 Ti) to surface Zr (which had 5 N among its neighbours)": {"ang": [2.59, 2.59, 2.59, 2.59], "bond_index_ICOBI": [0.47, 0.47, 0.46, 0.46]}}, "height_of_its_lowest_Ti_over_the_outermost_N_and_Zr_ang": 2.16, "its_most_changed_bonds_free_and_adsorbed_ang": {"Ti–Cl": [[2.172, 2.453], [2.172, 2.452], [2.172, 2.452], [2.172, 2.451]]}, "largest_move_in_the_slab_but_for_H_ang": {"Zr": 0.16}, "shortest_distance_to_its_periodic_images_ang": 7.02}, "parts_of_the_energy_eV": {"straining_the_slab": 0.73, "straining_the_adsorbate": 3.72, "joining_the_two_in_those_shapes": -10.38}, "rVV10's_term_within_the_whole_eV": -0.61, "bader_charges_e": {"net_on_the_adsorbate's_atoms": -1.34, "at_its_closest_bonds_before_and_after": {"adsorbate Ti (which had bonds to 4 Cl)": [2.03, 1.63], "surface N (which had bonds to 5 Zr)": [-1.93, -2.01], "adsorbate Cl (which had bonds to 1 Ti)": [-0.51, -0.74], "surface Zr (which had 5 N among its neighbours)": [1.99, 2.06]}}, "dipole_of_the_free_adsorbate_debye": 0.0, "work_function_clean_and_covered_eV": [2.29, 3.59], "d_band_centre_of_the_clean_site_from_the_fermi_level_eV": {"Zr": 1.4}, "moments_muB": {"free_adsorbate": 0.0, "clean_slab": 0.0, "slab_with_the_adsorbate": 0.74, "of_which_on_the_adsorbate_by_hirshfeld": 0.98}, "vibrations": {"about": "Harmonic and unscaled. The slab is fixed but for atoms bonded to the adsorbate (unless 6.5 or more times as heavy as their partner), so some modes are partly the slab's. The zero-point change is with all of it fixed. The adsorbed list has only modes with over 12% of their kinetic energy on the adsorbate, so it may lack the Ti–N stretching against the surface, in which mostly the slab's lighter atom moves. Modes against the surface are rough, and those under 100 cm⁻¹ aren't listed.", "free_per_cm": [505, 502, 502, 384, 133, 133, 133, 113, 113], "adsorbed_per_cm": [521, 323, 322, 305, 262, 233, 233, 233, 191, 188, 183, 165, 165, 160, 149, 149, 147, 146, 142], "change_of_zero_point_energy_on_adsorption_eV": 0.02}, "structure": {"about": "In Å, from the slab's nearest atom, with z along the outward normal.", "cell_ang": [[11.67, 0.0, 0.0], [0.0, 11.67, 0.0], [0.0, 0.0, 28.0]], "adsorbate": ["Ti 0.00 0.00 2.01", "Cl 0.47 -2.36 2.50", "Cl -2.35 -0.47 2.50", "Cl -0.47 2.35 2.50", "Cl 2.36 0.47 2.50"], "nearest_atoms_of_the_slab": ["N 0.00 0.00 0.00", "Zr -0.46 2.29 -0.09", "Zr 2.29 0.46 -0.09", "Zr 0.46 -2.29 -0.09", "Zr -2.29 -0.46 -0.09", "N 4.52 0.90 -0.14", "N 0.90 -4.51 -0.14", "N -4.51 -0.90 -0.14", "N -0.90 4.51 -0.14", "N 1.81 2.72 -0.17", "N -1.81 -2.72 -0.16", "N 2.72 -1.81 -0.17", "N -2.71 1.81 -0.16"]}}, "as_the_other_functionals_relaxed_it": {"rev-vdW-DF2": {"lattice_longer_by_percent": 0.0, "bond_from_its_Ti_to_N_ang": 2.02}, "vdW-DF2": {"lattice_longer_by_percent": 2.4, "bond_from_its_Ti_to_N_ang": 2.05}}, "orbital_levels_from_the_vacuum_eV": {"about": "An empty level within 1.2 eV of the vacuum is left out.", "r²SCAN+rVV10": {"free_adsorbate": {"highest_filled": -8.6, "lowest_empty": -4.53}}}, "runs_below": "They are those on the slab with its adsorbate, and any that ran out of memory. The references' had like inputs, and are left out with their warnings. The first steps were stopped after six on purpose, which the DFT code can call a failure.", "run_times": ["relaxations with a learned potential, and not DFT (109 atoms): 16 s on one shared H100.", "search for poses with the learned potential PET-MAD-S 1.6.0 and D3 (109 atoms): 1,309 s on 16 vCPUs (AMD EPYC).", "r²SCAN+rVV10 first steps from several poses in the DFT code, 2 runs (109 atoms): 270 to 778 s each on 8 vCPUs (AMD EPYC).", "r²SCAN+rVV10 forces at displaced structures, for vibrations, in the DFT code (109 atoms): 5,578 s on 8 vCPUs (Intel Xeon).", "r²SCAN+rVV10 single point, 2 runs (109 atoms): 858 to 917 s each on 32 vCPUs (AMD EPYC).", "r²SCAN+rVV10 relaxation (109 atoms): 340 s on 16 vCPUs (AMD EPYC).", "rev-vdW-DF2 relaxation (109 atoms): 315 s on 16 vCPUs (Intel Xeon).", "rev-vdW-DF2 single point (109 atoms): 125 s on 16 vCPUs (Intel Xeon).", "vdW-DF2 relaxation (109 atoms): 233 s on 16 vCPUs (AMD EPYC).", "vdW-DF2 single point (109 atoms): 228 s on 32 vCPUs (AMD EPYC).", "r²SCAN+rVV10 forces at displaced structures, for vibrations, in the DFT code (109 atoms): 9,306 s on 16 vCPUs (AMD EPYC)."]}